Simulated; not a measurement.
{"formula": "Pt3Sb", "space_group": "I4/mmm", "property": "Mössbauer parameters", "of": {"nucleus": "121Sb"}, "method": {"name": "r²SCAN", "program": "dft", "known_error": "In our tests its isomer shifts missed 16 measured ones by 0.5 mm/s on average, and its quadrupole couplings missed 83 measured ones of various elements, three of them Sb's, by 10% in the median."}, "notes": ["The parameters are for atoms at rest. Velocities are for the γ ray of 37.13 keV. The coupling is eQVzz, for the ground level's tabulated quadrupole moment Q of −543 mb (Stone, IAEA, INDC(NDS)-0833, 2021).", "The isomer shift is against InSb, from the density at the nucleus by a straight line that is fitted to the measured shifts of 16 sites. In our tests that line put InSb itself at +0.47 mm/s, and not at zero. How well it ranks similar crystals hasn't been tested.", "Spin–orbit coupling is left out, which can move the gradients at and beside Pt and Sb. In our tests it moved some heavy elements' by next to nothing, and Bi's in Bi₂Se₃ by over half."], "caution": "The crystal's structure or ground state is in some doubt; see the notes after the results.", "structure": {"cell": {"a": 3.951, "c": 17.229}, "sites": [["Pt", "4c", 0, 0.5, 0], ["Pt", "4d", 0, 0.5, 0.25], ["Pt", "4e", 0, 0, 0.1135], ["Sb", "4e", 0, 0, 0.3641]], "relaxed_in": "r²SCAN", "starting_structure": "a calculated one from the Materials Project"}, "values": {"sites": {"Sb": {"isomer_shift_mm_per_s": 0.15, "quadrupole_coupling_mm_per_s": -1.75, "Vzz_1e21_V_per_m2": 3.99, "asymmetry": 0, "Vzz_axis": "along c"}}}, "ground_state": {"method": "r²SCAN", "program": "dft", "energy_above_hull_meV_per_atom": 79, "magnetic_order": "none"}, "notes_on_the_results": {"notes": ["By Löwdin's projections, Sb's valence shell holds 1.69 s and 3.11 p electrons, of which the p orbital along the axis of Vzz holds 1.04 electrons, and the two across it 1.04 each on average. These counts move charge from anions to cations, so they compare only between sites with like neighbours, and to about 0.03 electron. In our tests an imbalance of under 0.2 electron followed the gradient poorly. In a few test crystals an s electron was worth about −19 mm/s of shift, and a p electron +1.", "The remaining notes are on the crystal's structure and ground state.", "Learned potentials relaxed some other structures of this formula and put them higher, and DFT didn't calculate them, so one may still be lower.", "Spin–orbit coupling takes the ground state's density of states at the Fermi level from 0.13 to 0.18 per eV per atom."]}, "run_times": {"this_property": ["r²SCAN single point with electric field gradients (8 atoms, 3,087 k-points): 10 s on 16 vCPUs (AMD EPYC).", "r²SCAN single point with electric field gradients (8 atoms, 1,600 k-points): 22 s on 4 vCPUs (AMD EPYC).", "r²SCAN single point (8 atoms, 675 k-points): 15 s on 4 vCPUs (AMD EPYC).", "Together these used 5.1 vCPU-minutes."]}}